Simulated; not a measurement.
{"formula": "PbTe", "space_group": "Fm-3m", "property": "the electronic and static permittivities, Born charges and optical vibrations at Γ", "method": {"name": "the dielectric response, starting from the crystal as relaxed in r²SCAN+rVV10", "program": "our DFT code", "run_in": "r²SCAN+rVV10", "as_run": ["Our DFT code calculated the response to a field by perturbation theory in r²SCAN, and the vibrations at Γ from displacements in r²SCAN+rVV10, for the relaxed crystal."], "by_quantity": ["birefringence: r²SCAN, of the electrons alone, at long wavelengths; in size", "electronic permittivity: r²SCAN", "refractive index: r²SCAN, of the electrons alone, at long wavelengths"], "in_general": "Perturbation theory gives the electronic permittivity and, except in most magnets, the Born charges. Where it can't take the ground state's functional, another stands in. Harmonic vibrations give the ions' part. Against measurements, r²SCAN's electronic permittivity was typically 5% off (HSE06's 2%), at worst 31% high or 66% low, and the top frequency 3%. Across 120 crystals, r²SCAN's static permittivity was typically 4% off below 20, and 21% above. Our DFT code gives the electrons' response and force constants. A repeat uses VASP. Our own scripts take slopes where runs give only forces or Berry phases, impose symmetry and sum rules, find the modes, and apply Gonze and Lee's formulas."}, "notes": ["Our DFT code calculated the response to a field by perturbation theory in r²SCAN, and the vibrations at Γ from displacements in r²SCAN+rVV10, for the relaxed crystal."], "caution": "Some of these results are doubtful; see the notes after them.", "values": {"electronic_permittivity": "23.45 (in r²SCAN)", "static_permittivity": 275.1, "refractive_index": "4.843 (in r²SCAN)", "birefringence": "0 (in r²SCAN)", "lowest_optical_vibration_at_Γ_in_cm⁻¹": 35, "highest_vibration_at_Γ_without_the_longitudinal_shift_in_cm⁻¹": 35, "highest_vibration_at_Γ_with_the_longitudinal_shift_in_cm⁻¹": 119}, "structure": {"cell": {"a": 6.492}, "sites": [["Pb", "4a", 0, 0, 0], ["Te", "4b", 0.5, 0.5, 0.5]], "relaxed_in": "r²SCAN+rVV10", "starting_structure": "a measured one from the Crystallography Open Database"}, "notes_on_the_results": {"notes": ["Electronic permittivity ε∞, with the ions held: 23.45. Well below the gap and above the vibrations, the mean gives a refractive index of 4.843. In r²SCAN, whose gaps are usually too narrow, the least direct gap is only 1.02 eV, and spin–orbit coupling is left out, so the index and the figures that follow from it may be far off.", "Born charges in e, as means over directions: Pb +5.77, Te −5.77.", "Static permittivity, with the ions free and the cell held: 275. The ions' part comes from the vibration at 35 cm⁻¹, whose kinetic energy is 62% Te and 38% Pb.", "Optical vibrations at Γ, without the longitudinal shift, in cm⁻¹: 35* (×3). Those marked * are infrared-active. With the field that a long polar wave brings, the highest frequency in any direction is 119 cm⁻¹."], "on_the_method": {"caveats": ["In r²SCAN, whose gaps are usually too narrow, the least direct gap is only 1.02 eV, and spin–orbit coupling is left out, so the index and the figures that follow from it may be far off."]}}, "run_times": {"this_calculation": ["Our DFT code, r²SCAN+rVV10 finite-difference Γ-point phonons with their ground state (2 atoms, 7×7×7 k-mesh): 39 s on 4 vCPUs (Intel Xeon).", "Our DFT code, r²SCAN+rVV10 finite-difference Γ-point phonons with their ground state (2 atoms, 11×11×11 k-mesh): 8 s on 16 vCPUs (Intel Xeon).", "Our DFT code, r²SCAN DFPT permittivity and Born charges with their ground state (2 atoms, 7×7×7 k-mesh, 12×12×12 non-uniform k-mesh for the field's response in a reduced basis): 47 s on 4 vCPUs (Intel Xeon).", "Together these used 7.9 vCPU-minutes."]}}